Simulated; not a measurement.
{"formula": "Sr2(NO3)(OH)3", "space_group": "P-62m", "property": "point defect", "of": {"defect": "H vacancy"}, "method": {"name": "r²SCAN supercell at one k-point, searched from several starting structures in PBEsol, corrected for its size, and set against HSE06's band edges", "program": "VASP 6.6.1, with our DFT code for the band edges and the permittivity, and pydefect 0.10.1 for the correction"}, "notes": ["The remaining notes are on the crystal's structure and ground state.", "The gap in r²SCAN is typically 20 to 30% too narrow, by our tests."], "caution": "Some of these results are doubtful; see the notes after them.", "values": {"host_band_gap_eV": 4.74, "stable_charges": [1, 0, -1], "transition_levels": [{"charges": "+1/0", "above_valence_band_eV": 1.05, "below_conduction_band_eV": 3.7}, {"charges": "0/-1", "above_valence_band_eV": 2.97, "below_conduction_band_eV": 1.77}], "formation_energy_with_fermi_level_at_valence_band_top_eV": {"+1": -0.04, "0": 1.0, "-1": 3.97}, "formation_energy_with_fermi_level_in_mid_gap_eV": 1.0, "growth_for_these_energies": {"chemical_potentials_from_elements_at_0_K_eV": {"H": -1.65}, "in_equilibrium_with": ["N₂ gas at 1000 K and 1 bar", "solid Sr(OH)₂ from the Materials Project", "solid SrO from the Materials Project"]}, "unpaired_electrons": {"+1": 0, "0": 1, "-1": 0}, "capture_of_a_carrier": {"charge_before": -1, "captures": "hole", "zero_phonon_line_eV": 2.97, "relaxation_energy_eV": null, "mean_phonon_energy_meV": null, "huang_rhys_factor": null, "classical_barrier_to_nonradiative_capture_eV": null, "emission_peak_if_radiative_eV": null, "emission_width_at_300_K_eV": null}}, "structure": {"cell": {"a": 6.596, "c": 3.555}, "sites": [["Sr", "2c", "1/3", "2/3", 0], ["N", "1a", 0, 0, 0], ["H", "3g", 0.3082, 0, 0.5], ["O", "3f", 0.8102, 0, 0], ["O", "3g", 0.4543, 0, 0.5]], "relaxed_in": "r²SCAN", "starting_structure": "a measured one from the Crystallography Open Database"}, "ground_state": {"method": "r²SCAN", "program": "our DFT code", "energy_above_hull_meV_per_atom": 0, "magnetic_order": "none"}, "notes_on_the_results": {"notes": ["Charges from +1 to −1 were calculated, in a supercell of 72 atoms whose images lie 9.7 Å apart. There, at one mean-value k-point, away from Γ, VASP relaxed about 13 defect structures with PBEsol, and then, with r²SCAN, the best at each charge that the defect held. A relaxation stops, often at its first step in the second functional, once it is predicted to gain under 4 meV more in the first or 8 meV in the second, and that gain is counted. One that runs out of steps may have up to 50 meV left. The size correction (after Kumagai and Oba) uses a static permittivity of 7.8 to 8.8 by axis.", "Aligned by the mean electrostatic potential, HSE06's valence-band top lies 0.85 eV below r²SCAN's, and its conduction-band bottom 0.59 eV above r²SCAN's, whose gap is 3.30 eV with the supercell's settings. Unless it is said below, a deep level stays put while those edges move, so its depth changes by that edge's shift.", "At a charge of −1, its nearest O (at first 0.96 Å away) moves about 0.25 Å outwards. At a charge of 0, with one unpaired electron and 94% of the atoms' spin on one O, its nearest O (at first 0.96 Å away) moves about 0.1 Å outwards. At a charge of +1, one O atom nearby moves 1.5 Å towards the site, and then has 1 O at 1.41 Å and 1 N at 1.42 Å.", "By these energies the crystal can't form from H₂, N₂ and O₂ at 1000 K and 1 bar (−0.71 eV for H, −1.03 eV for N and −1.10 eV for O), so the growth that needs the least of those gases is taken, whether or not it is the best.", "At a charge of −1 the defect can capture a hole from the valence-band top, which frees 2.97 eV. The energy that the atoms then give to phonons is too sensitive to the small forces that were left on the initial structure, so it isn't given, and nor is what follows from it. Any error in HSE06's gap passes into these energies. The hole is taken from its band's edge, though by this method it first traps itself in this crystal, by 0.91 eV, which would lower the zero-phonon line by as much.", "At a charge of −1 at least one starting structure didn't settle, or rearranged the whole cell, and is left out.", "With the Fermi level less than 0.04 eV above the valence-band top, or less than 0.77 eV below the conduction-band bottom, its energy is below zero, so it would form until it had pushed the Fermi level back.", "By this method, the last hole at a charge of +1 is bound hardly more deeply, if at all, than one that traps itself in the perfect crystal, which gains 0.91 eV with its self-interaction avoided. So it may belong or pass to the host, and that charge may not be stable. Only the nearest neighbours are listed, so longer bonds may be left out. HSE06 often makes so wide a gap too narrow, by a few tenths of an eV or, in the widest, by over 2 eV, so levels may lie further from one edge or both than is given, and one just inside the true gap may be missed. The edges' error also passes into the formation energies of charged states, and of those with a shallow or localised carrier.", "At positive charges the search also started with the atom that has lost its H bonded to a neighbouring one. A lower form that none of the starts leads to isn't ruled out."], "on_the_method": {"known_error": "This sort of defect wasn't checked systematically, but donors' levels deeper than 0.1 eV were 0.4 eV from measured ones on average, and anion vacancies' 0.6 eV; formation energies were 0.5 eV off for Schottky and Frenkel pairs, nearly all in halides, and a like calculation of neutral oxygen vacancies was 0.8 eV off."}}, "run_times": {"this_property": ["Our DFT code, r²SCAN single point (12 atoms, 112 k-points): 6 s on 4 vCPUs (AMD EPYC).", "Our DFT code, HSE06 single point with band energies (12 atoms, 54 k-points, bands at 2 k-points): 23 s on 16 vCPUs (AMD EPYC).", "Our DFT code, r²SCAN single point with band energies (12 atoms, 200 k-points, bands at 4 k-points): 7 s on 4 vCPUs (AMD EPYC).", "Our DFT code, r²SCAN DFPT Γ-point phonons, permittivity and Born charges with their ground state (12 atoms, 112 k-points, further k-points of its own for the field's response): 17 s on 16 vCPUs (AMD EPYC).", "pydefect, finite-size charge corrections, 14 runs: 2 to 5 s each on 4 vCPUs, summing to 41 s.", "Its runs, timed or not, include those on the perfect crystal, and any on an element, but not those behind its hull of competing phases."]}}